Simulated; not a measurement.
{"formula": "Ba2PtZn2", "space_group": "C2/m", "property": "surface energy and work function", "of": {"face": "(2 0 -1)", "termination": "Zn, with Ba at 0.29 Å beneath it as cut"}, "method": {"name": "r²SCAN on a slab", "program": "dft", "known_error": "In our r²SCAN tests, work functions were 0.2 eV too low on average and up to 0.7 (37 faces of 16 crystals), and five elements' mean surface energies within 21% of measurement; compounds' are untested."}, "notes": ["The surface stress is rough: in our test on one face of a metal, it went from 0.8 to 1.9 N/m with the mesh and the thickness.", "The cut breaks 12.1 Ba–Zn (3.49 to 3.57 Å), 4.0 Ba–Pt (3.62 Å) and 2.0 Zn–Zn (2.71 Å) bonds per nm², for the two new faces together.", "The slab is bare and stoichiometric. A learned potential (PET-OMat) chose its cut and starting positions, from which r²SCAN relaxed it. A reconstruction may have been missed, and no other thickness was tried.", "The values leave out spin–orbit coupling."], "structure": {"cell": {"a": 12.122, "b": 4.372, "c": 12.293, "beta": 113.5}, "sites": [["Ba", "4i", 0.0881, 0, 0.3872], ["Ba", "4i", 0.2982, 0, 0.867], ["Pt", "4i", 0.4277, 0, 0.1834], ["Zn", "4i", 0.0359, 0, 0.9088], ["Zn", "4i", 0.3722, 0, 0.3641]], "relaxed_in": "r²SCAN", "starting_structure": "a calculated one from the Alexandria database", "slab": {"atoms": 30, "thickness_A": 18.1, "surface_cell": {"a": 4.37, "b": 11.54, "gamma": 79.1}}}, "values": {"surface_energy_J_per_m2": 0.42, "work_function_eV": 2.36, "tensile_surface_stress_averaged_over_directions_N_per_m": 0.5, "outer_atoms_move_out_from_slab_middle_A": {"Zn": -0.15}}, "ground_state": {"method": "r²SCAN", "program": "dft", "energy_above_hull_meV_per_atom": 32, "magnetic_order": "none"}, "run_times": {"this_property": ["The learned potential PET-OMat, first guess at the structure, which DFT may not use (10 atoms): 9 s on 4 vCPUs (AMD EPYC).", "The learned potential PET-OMat, screening and relaxations of candidate slabs, 3 runs (at most 112 atoms): from 25 s (1 face) to 5.4 min (15 faces) on 16 vCPUs (AMD EPYC), summing to 6.7 min.", "r²SCAN relaxation in a fixed cell, 4 runs (cell with vacuum): from 27 s (10 atoms, 81 k-points, 4 steps) to 2.4 min (30 atoms, 36 k-points, 5 steps) on 16 vCPUs (Intel Xeon), summing to 5.8 min.", "r²SCAN single point, 7 runs: from 26 s (10 atoms, 169 k-points, cell with vacuum) to 78 s (10 atoms, 780 k-points) on 16 vCPUs, summing to 5.8 min.", "Together these used 4.9 vCPU-hours.", "These runs were for 4 cuts of its faces together."]}}